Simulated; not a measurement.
{"formula": "C18H32N8O2", "space_group": "P-1", "property": "refractive index and optical absorption", "method": {"name": "r²SCAN+rVV10 by independent particles, moved to HSE06's gap, without excitons, local fields, phonons or spin–orbit coupling", "program": "dft", "known_error": "In our tests on three crystals of molecules or rare-gas atoms the refractive index was 6 to 9% too high, partly because their relaxed cells are denser than the measured ones."}, "notes": ["Local fields, which are strong in a molecule or a molecular ion, would lower the index most along its bonds, and can halve the birefringence, though they hardly changed a carbonate's.", "The onsets rest on HSE06's gap, which is too narrow in such crystals, and leave out excitons, which lower a real edge and so take back much of that error, or reverse it. In our two tests, that gap lay 0.3 and 0.4 eV above the measured edge of absorption.", "Coordinates of k are in the reciprocal axes of the conventional cell.", "The remaining notes are on the crystal's structure and ground state.", "In a crystal of molecules, the gap in r²SCAN+rVV10 was typically 35 to 45% narrower than by G₀W₀ in our tests."], "structure": {"cell": {"a": 7.487, "b": 8.26, "c": 8.736, "alpha": 101.66, "beta": 102.62, "gamma": 101.91}, "sites": [["C", "2i", 0.0212, 0.1601, 0.2071], ["C", "2i", 0.0947, 0.0165, 0.2595], ["C", "2i", 0.1744, 0.2948, 0.18], ["C", "2i", 0.2251, 0.857, 0.6297], ["C", "2i", 0.2737, 0.7464, 0.4915], ["C", "2i", 0.3426, 0.4989, 0.8824], ["C", "2i", 0.3781, 0.6229, 0.0395], ["C", "2i", 0.3918, 0.9277, 0.7796], ["C", "2i", 0.4512, 0.3848, 0.8452], ["H", "2i", 0.0169, 0.0834, 0.7268], ["H", "2i", 0.0524, 0.2934, 0.4436], ["H", "2i", 0.0952, 0.889, 0.9037], ["H", "2i", 0.0952, 0.6456, 0.6987], ["H", "2i", 0.1178, 0.3976, 0.1448], ["H", "2i", 0.1572, 0.9554, 0.1697], ["H", "2i", 0.1534, 0.6946, 0.3836], ["H", "2i", 0.1793, 0.9627, 0.5907], ["H", "2i", 0.2054, 0.0673, 0.3748], ["H", "2i", 0.2285, 0.2362, 0.0822], ["H", "2i", 0.2932, 0.3494, 0.2896], ["H", "2i", 0.3214, 0.6402, 0.5284], ["H", "2i", 0.3592, 0.0081, 0.8797], ["H", "2i", 0.3893, 0.8218, 0.4577], ["H", "2i", 0.4398, 0.8239, 0.8212], ["H", "2i", 0.5077, 1.008, 0.7505], ["O", "2i", 0.2762, 0.7174, 0.0674], ["N", "2i", 0.0574, 0.7514, 0.6655], ["N", "2i", 0.2019, 0.4745, 0.749], ["N", "2i", 0.2236, 0.3503, 0.6353], ["N", "2i", 0.3723, 0.2934, 0.6899]], "relaxed_in": "r²SCAN+rVV10", "starting_structure": "a measured one from the Crystallography Open Database"}, "values": {"refractive_index_at_long_wavelengths": 1.68, "electronic_permittivity": 2.81, "refractive_index_at_589_nm": 1.71, "refractive_index_at_589_nm_by_polarisation": {"at 48° from b": 1.53, "at 37° from c": 1.78, "at 33° from a": 1.82}, "birefringence_at_long_wavelengths": 0.244, "birefringence_at_589_nm": 0.284, "abbe_number": 24, "onset_of_direct_absorption_at_1_per_μm_eV": 4.38, "onset_above_band_gap_eV": 0.75, "onset_of_direct_absorption_at_10_per_μm_eV": 4.46, "direct_absorption_at_589_nm_per_μm": 0, "efficiency_of_an_ideal_solar_cell_0.5_μm_thick_by_direct_absorption_percent": 0.1}, "ground_state": {"method": "r²SCAN+rVV10", "program": "dft", "energy_above_hull_meV_per_atom": 167, "magnetic_order": "none"}, "notes_on_the_results": {"notes": ["Every transition is moved up by 0.96 eV, which makes the least direct gap 3.65 eV, as in HSE06. That is also its band gap, to within 0.02 eV.", "The transition across r²SCAN+rVV10's least direct gap, at the zone-boundary point k = (0, 0.5, −0.5), is forbidden or nearly so: its Kane energy 2|p|²/m is under 0.01 eV. The first transition at that point whose mean Kane energy is 1 eV or more lies 0.85 eV higher.", "Direct absorption that is under 1 per μm, but can still matter in a thick piece, begins at the least direct gap of 3.65 eV.", "Some polarisation reaches 1 per μm at 4.14 eV, and at 4.50 eV all of them do, a spread of 0.36 eV. The first polarisation lies at 25° from b and the last at 47° from b, 28° apart. In between, the strongest absorption falls back to 0.02 per μm, at 4.30 eV.", "Up to 11 eV, the mean ε₂, smoothed by 0.1 eV, has 5 peaks, of which the lowest in energy and the most prominent are 4.3 at 4.5 eV, 4.1 at 5.4 eV, 2.0 at 7.7 eV and 1.7 at 8.9 eV."]}, "run_times": {"this_property": ["HSE06 single point with band energies (60 atoms, 3×3×3 k-mesh, bands at 7 k-points): 30 s on 32 vCPUs (Intel Xeon).", "r²SCAN+rVV10 single point with independent-particle optics (60 atoms, 36 k-points, 209 bands, k·p interpolation between the k-points): 54 s on 16 vCPUs (Intel Xeon).", "r²SCAN+rVV10 single point with independent-particle optics (60 atoms, 36 k-points, 1 k-point for the optics, 80 empty bands): 26 s on 16 vCPUs (Intel Xeon).", "Together these used 37 vCPU-minutes."]}}